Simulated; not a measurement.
{"material": "amorphous Hf₀.₇Ga₀.₃O₁.₈₅ on InGaP₂", "family": "amorphous insulators on silicon, germanium and other cubic channels", "design": {"channel": "InGaP2", "host": "Hf", "guest": "Ga", "share": 0.3, "nitrogen": 0}, "what": "one periodic stack of amorphous Hf₀.₇Ga₀.₃O₁.₈₅ and InGaP₂(001), with two interfaces", "formula": "Ga38Hf33In24O99P40", "method": "A stack is periodic, with two abrupt interfaces on InGaP₂(001), and has no native oxide, interlayer, hydrogen or fixed charge. Both of the channel's faces end in Ga and In. The insulator has just enough extra anions to take the electrons of the faces' cut bonds. The channel is an unstrained, ordered cell of eight atoms, and not a random alloy. The insulator was melted and quenched between the faces by the learned potential PET-MAD, with every mass set to 25 u, under restraints that keep the channel whole, its back bonds free of anions, the anions apart and the film unpolarised. Then r²SCAN relaxed it for up to about eight steps at one k-point, with the channel's inner planes held, and lined up the two sides by the potentials at their atoms. The insulator's edges are medians over 6 cells of the glass alone, which PET-MAD quenched and r²SCAN relaxed. They are from PBE0 with 1/ε∞ of exact exchange, in one snapshot of PET-MAD's zero-point and 300 K vibrations. The channel's edges are HSE06's at r²SCAN's lattice, with the valence edge raised as spin–orbit coupling raises r²SCAN's. The code is our DFT code, but for the channel's lattice and spin–orbit shift and the glass's ε∞, which are VASP's.", "check_against_measurements": {"summary": "This method failed its check, against internal photoemission from one group on 12 channels and photoemission from seven groups on silicon. Between channels, a change in the insulator's conduction edge over the channel's valence edge was 0.68 eV off (root mean square), where 0.5 was allowed and predicting no change gives 0.70. A change of insulator was 0.69 eV off for electrons, against 0.64, and 0.87 for holes, against 0.92. Without silica, both were about twice as far off as predicting no change. Against internal photoemission, the conduction edges of insulators other than silica lay 0.5 eV too low on silicon, on average, and 0.5 eV too high on germanium. Barriers for holes were 0.7 eV too high on average, and Al₂O₃'s and HfO₂'s on silicon 0.9 to 2.3 eV too high. Nine of the alloy channels weren't compared, SiGe among them. The channel's gap, which the barrier for electrons subtracts, is unchecked, as are the density, the permittivity and the bonds.", "properties": {}}, "caveats": ["The potential feels no long-range field, and it sets where the ions near the interface end up, and so the interface's dipole. Melting eight pairs again in r²SCAN moved their mean barriers by up to 0.7 eV, and the standard errors leave that out.", "A stack has a gap if r²SCAN gives it over 0.3 eV at its one k-point. The others are averaged in, and the mean is unsound if they are the majority.", "By our own rule, a cell is partly crystallised if its cations' strongest Bragg peak is over half a perfect crystal's. Glassy ones have 0.15 to 0.4 of it, and some lie between.", "The hybrid's gaps of these glasses can miss those of real films by about 2 eV either way. Silica's is 9.9 eV against a measured 8.9 (Afanas'ev and Stesmans, 2000)."], "this_stack": {"electron_barrier_ev": 1.942, "hole_barrier_ev": 2.285, "r2scan_gap_at_one_k_point_ev": 1.66}, "mean_of_all_stacks": {"electron_barrier_ev": 1.644, "hole_barrier_ev": 2.582, "percent_with_a_gap": 100.0}, "partly_crystallised": false, "strongest_bragg_peak_of_the_cations": 0.26, "mean_atom_of_the_channel_faces": {"bonds_to_insulator_anions": 2.125, "bonds_to_insulator_cations": 0.125, "bonds_along_the_face": 0.0, "share_with_under_four_bonds": 0.125}, "largest_force_left_ev_angstrom": 0.061, "quench_ps": 13.8, "structure_from_learned_potential": {"lattice_angstrom": [[11.355, 0.0, 0.0], [0.0, 11.355, 0.0], [0.0, 0.0, 31.213]], "sites_fractional": [["Ga", 0.0203, 0.0017, 0.4581], ["In", 0.2591, 0.2401, 0.4529], ["Ga", 0.0156, 0.4936, 0.4537], ["In", 0.2296, 0.7095, 0.4673], ["Ga", 0.5112, 0.0459, 0.4604], ["In", 0.7687, 0.2503, 0.4601], ["Ga", 0.4574, 0.4529, 0.4439], ["In", 0.7831, 0.7753, 0.4538], ["P", 0.1221, 0.3689, 0.4077], ["P", 0.3935, 0.1256, 0.4049], ["P", 0.1224, 0.8596, 0.4149], ["P", 0.3814, 0.6244, 0.4132], ["P", 0.6235, 0.3675, 0.4126], ["P", 0.8981, 0.1253, 0.411], ["P", 0.6075, 0.8741, 0.4169], ["P", 0.8942, 0.6243, 0.4097], ["Ga", 0.0016, 0.2508, 0.3637], ["In", 0.249, 0.9939, 0.3655], ["Ga", 0.0036, 0.7512, 0.3639], ["In", 0.25, 0.5012, 0.3636], ["Ga", 0.5047, 0.2509, 0.3621], ["In", 0.7485, 0.9996, 0.3679], ["Ga", 0.5021, 0.7515, 0.3666], ["In", 0.7519, 0.5025, 0.3651], ["P", 0.1144, 0.125, 0.3183], ["P", 0.3856, 0.375, 0.3183], ["P", 0.1144, 0.625, 0.3183], ["P", 0.3856, 0.875, 0.3183], ["P", 0.6144, 0.125, 0.3183], ["P", 0.8856, 0.375, 0.3183], ["P", 0.6144, 0.625, 0.3183], ["P", 0.8856, 0.875, 0.3183], ["Ga", 0.0, 0.0, 0.2728], ["In", 0.25, 0.25, 0.2728], ["Ga", 0.0, 0.5, 0.2728], ["In", 0.25, 0.75, 0.2728], ["Ga", 0.5, 0.0, 0.2728], ["In", 0.75, 0.25, 0.2728], ["Ga", 0.5, 0.5, 0.2728], ["In", 0.75, 0.75, 0.2728], ["P", 0.1144, 0.375, 0.2274], ["P", 0.3856, 0.125, 0.2274], ["P", 0.1144, 0.875, 0.2274], ["P", 0.3856, 0.625, 0.2274], ["P", 0.6144, 0.375, 0.2274], ["P", 0.8856, 0.125, 0.2274], ["P", 0.6144, 0.875, 0.2274], ["P", 0.8856, 0.625, 0.2274], ["Ga", 0.0, 0.25, 0.1819], ["In", 0.25, 0.0, 0.1819], ["Ga", 0.0, 0.75, 0.1819], ["In", 0.25, 0.5, 0.1819], ["Ga", 0.5, 0.25, 0.1819], ["In", 0.75, 0.0, 0.1819], ["Ga", 0.5, 0.75, 0.1819], ["In", 0.75, 0.5, 0.1819], ["P", 0.1144, 0.125, 0.1364], ["P", 0.3856, 0.375, 0.1364], ["P", 0.1144, 0.625, 0.1364], ["P", 0.3856, 0.875, 0.1364], ["P", 0.6144, 0.125, 0.1364], ["P", 0.8856, 0.375, 0.1364], ["P", 0.6144, 0.625, 0.1364], ["P", 0.8856, 0.875, 0.1364], ["Ga", 0.9953, 0.0041, 0.0919], ["In", 0.2481, 0.2551, 0.0902], ["Ga", 0.9915, 0.5026, 0.0909], ["In", 0.2499, 0.7507, 0.0931], ["Ga", 0.5018, 0.0033, 0.0898], ["In", 0.7471, 0.2539, 0.0867], ["Ga", 0.504, 0.4927, 0.0896], ["In", 0.7413, 0.7562, 0.0904], ["P", 0.1028, 0.3717, 0.0439], ["P", 0.3907, 0.1343, 0.0453], ["P", 0.1087, 0.8724, 0.0498], ["P", 0.3804, 0.6197, 0.0465], ["P", 0.6177, 0.3848, 0.0376], ["P", 0.8846, 0.1211, 0.0422], ["P", 0.6071, 0.8788, 0.0408], ["P", 0.8719, 0.6251, 0.0462], ["Ga", 0.0145, 0.2275, 0.9955], ["In", 0.2424, 0.0059, 0.0116], ["Ga", 0.9878, 0.7549, 0.005], ["In", 0.207, 0.5362, 0.0078], ["Ga", 0.506, 0.2484, 0.9939], ["In", 0.772, 0.9746, 0.9958], ["Ga", 0.4866, 0.7426, 0.0001], ["In", 0.7351, 0.5397, 0.9878], ["O", 0.4345, 0.5517, 0.8921], ["O", 0.2817, 0.4658, 0.8112], ["O", 0.6332, 0.9988, 0.5609], ["O", 0.3491, 0.7669, 0.7351], ["O", 0.1379, 0.122, 0.4812], ["O", 0.4302, 0.3285, 0.9469], ["O", 0.7829, 0.0164, 0.9316], ["O", 0.8694, 0.5825, 0.9414], ["O", 0.582, 0.8797, 0.9224], ["O", 0.4603, 0.958, 0.6634], ["O", 0.592, 0.1328, 0.9683], ["Hf", 0.358, 0.3587, 0.6912], ["Hf", 0.3933, 0.0661, 0.8223], ["O", 0.6965, 0.5811, 0.7363], ["O", 0.1348, 0.2266, 0.7303], ["Hf", 0.3095, 0.0465, 0.6379], ["O", 0.6656, 0.8536, 0.6283], ["Hf", 0.9423, 0.2339, 0.7893], ["O", 0.4892, 0.6186, 0.7891], ["Hf", 0.6015, 0.0339, 0.621], ["O", 0.7868, 0.921, 0.8524], ["O", 0.0045, 0.8703, 0.8366], ["O", 0.9257, 0.3861, 0.4837], ["Hf", 0.1289, 0.9626, 0.8046], ["O", 0.5876, 0.6837, 0.6773], ["Hf", 0.1763, 0.0803, 0.9155], ["O", 0.8988, 0.8516, 0.9698], ["Ga", 0.0948, 0.5698, 0.5555], ["Hf", 0.7702, 0.0274, 0.5268], ["O", 0.2067, 0.6451, 0.8946], ["O", 0.6959, 0.1785, 0.7063], ["O", 0.6704, 0.6738, 0.5501], ["Hf", 0.4341, 0.7963, 0.7964], ["Ga", 0.4239, 0.1714, 0.5478], ["O", 0.3844, 0.7528, 0.9526], ["O", 0.2374, 0.951, 0.5854], ["O", 0.7742, 0.7093, 0.7886], ["O", 0.3698, 0.2474, 0.8312], ["O", 0.552, 0.3189, 0.8761], ["O", 0.3117, 0.7537, 0.5224], ["Hf", 0.5288, 0.721, 0.9072], ["Ga", 0.1055, 0.103, 0.6945], ["O", 0.2153, 0.2448, 0.8991], ["O", 0.1609, 0.6577, 0.7237], ["O", 0.7464, 0.43, 0.5352], ["O", 0.2125, 0.4262, 0.7335], ["O", 0.5609, 0.8278, 0.7405], ["O", 0.6721, 0.1243, 0.861], ["O", 0.7818, 0.9253, 0.7617], ["O", 0.825, 0.1934, 0.5232], ["O", 0.534, 0.114, 0.7832], ["Hf", 0.4445, 0.7891, 0.6807], ["O", 0.1361, 0.1158, 0.6357], ["Hf", 0.1478, 0.0729, 0.5435], ["Hf", 0.7038, 0.2988, 0.8416], ["O", 0.7733, 0.6042, 0.64], ["O", 0.8698, 0.9019, 0.5738], ["O", 0.7533, 0.1919, 0.7892], ["Ga", 0.7741, 0.5739, 0.8916], ["O", 0.6586, 0.0919, 0.4788], ["O", 0.2594, 0.7684, 0.6578], ["Ga", 0.9217, 0.9605, 0.7333], ["O", 0.3983, 0.0782, 0.5014], ["Hf", 0.6861, 0.0179, 0.808], ["Hf", 0.2943, 0.584, 0.7578], ["Hf", 0.5845, 0.2521, 0.7468], ["O", 0.2283, 0.4107, 0.647], ["O", 0.2785, 0.6909, 0.8091], ["Hf", 0.6551, 0.5656, 0.8008], ["Hf", 0.6444, 0.3549, 0.5831], ["Ga", 0.9656, 0.8167, 0.537], ["O", 0.5968, 0.66, 0.9679], ["O", 0.9278, 0.5371, 0.5723], ["O", 0.5824, 0.4963, 0.616], ["O", 0.0126, 0.0666, 0.8968], ["O", 0.8885, 0.7014, 0.875], ["Hf", 0.2041, 0.5856, 0.6625], ["Hf", 0.0335, 0.3154, 0.8856], ["Hf", 0.6132, 0.6886, 0.6077], ["Hf", 0.6066, 0.0463, 0.9139], ["O", 0.1117, 0.5759, 0.4937], ["O", 0.2253, 0.1145, 0.7996], ["Ga", 0.5272, 0.4363, 0.9154], ["Hf", 0.2707, 0.7706, 0.5815], ["O", 0.0013, 0.3076, 0.6553], ["Hf", 0.2441, 0.2933, 0.7869], ["Ga", 0.8255, 0.8948, 0.6318], ["O", 0.9366, 0.3569, 0.7461], ["Ga", 0.863, 0.794, 0.826], ["O", 0.0589, 0.9376, 0.5143], ["O", 0.646, 0.6581, 0.8637], ["O", 0.0844, 0.7376, 0.5643], ["O", 0.0426, 0.4828, 0.8848], ["Hf", 0.1568, 0.2813, 0.611], ["O", 0.8784, 0.7, 0.507], ["Hf", 0.928, 0.3325, 0.5454], ["Hf", 0.7174, 0.7668, 0.7279], ["O", 0.6455, 0.2143, 0.6236], ["Hf", 0.9186, 0.9204, 0.9026], ["O", 0.8558, 0.9292, 0.4822], ["O", 0.536, 0.9288, 0.8241], ["O", 0.2186, 0.6006, 0.5975], ["O", 0.7605, 0.4729, 0.8443], ["Hf", 0.8985, 0.4785, 0.636], ["O", 0.3651, 0.5518, 0.6939], ["O", 0.8826, 0.2736, 0.8521], ["O", 0.1315, 0.1234, 0.9789], ["O", 0.2236, 0.9628, 0.8671], ["O", 0.5242, 0.2925, 0.5471], ["O", 0.0343, 0.5284, 0.6715], ["O", 0.9804, 0.2945, 0.9451], ["O", 0.8521, 0.8443, 0.6883], ["O", 0.3934, 0.272, 0.7456], ["Hf", 0.8146, 0.2088, 0.6616], ["Ga", 0.393, 0.2525, 0.8901], ["Hf", 0.2608, 0.8165, 0.9077], ["O", 0.6246, 0.384, 0.7884], ["O", 0.6784, 0.4686, 0.9288], ["O", 0.7875, 0.0526, 0.6321], ["O", 0.9417, 0.0885, 0.6968], ["O", 0.3623, 0.3738, 0.4779], ["O", 0.5378, 0.3733, 0.6967], ["O", 0.3124, 0.9231, 0.7922], ["O", 0.0905, 0.6452, 0.9768], ["O", 0.0301, 0.1861, 0.5651], ["Ga", 0.7981, 0.585, 0.538], ["O", 0.0876, 0.2952, 0.8202], ["Ga", 0.3067, 0.5793, 0.854], ["O", 0.4014, 0.7804, 0.8669], ["O", 0.0748, 0.8207, 0.9166], ["Ga", 0.1945, 0.823, 0.7142], ["O", 0.7811, 0.3942, 0.6759], ["O", 0.4456, 0.0829, 0.5969], ["Hf", 0.6468, 0.5056, 0.6804], ["O", 0.2644, 0.2008, 0.565], ["O", 0.0693, 0.8828, 0.7473], ["O", 0.4329, 0.091, 0.8887], ["O", 0.4436, 0.7441, 0.611], ["Ga", 0.0595, 0.3707, 0.7088], ["O", 0.2707, 0.9577, 0.9489], ["O", 0.3313, 0.216, 0.6551], ["O", 0.2217, 0.9824, 0.6942], ["O", 0.8332, 0.3276, 0.6017], ["O", 0.0912, 0.4005, 0.567], ["Hf", 0.0279, 0.6388, 0.9128], ["O", 0.9858, 0.0645, 0.7832]]}, "structure_after_r2scan": {"lattice_angstrom": [[11.355, 0.0, 0.0], [0.0, 11.355, 0.0], [0.0, 0.0, 31.213]], "sites_fractional": [["Ga", 0.0184, 0.0024, 0.4586], ["In", 0.2664, 0.229, 0.4558], ["Ga", 0.0159, 0.4924, 0.4531], ["In", 0.2271, 0.7099, 0.4667], ["Ga", 0.5118, 0.0515, 0.4568], ["In", 0.7693, 0.2573, 0.4585], ["Ga", 0.4551, 0.4553, 0.4437], ["In", 0.7824, 0.7753, 0.4534], ["P", 0.1252, 0.3636, 0.4095], ["P", 0.3928, 0.1262, 0.4015], ["P", 0.1199, 0.8601, 0.4149], ["P", 0.3801, 0.6265, 0.4127], ["P", 0.6205, 0.3691, 0.4116], ["P", 0.8984, 0.1283, 0.4107], ["P", 0.606, 0.8731, 0.4169], ["P", 0.8946, 0.6248, 0.4095], ["Ga", 0.0029, 0.2524, 0.3639], ["In", 0.2462, 0.9918, 0.3651], ["Ga", 0.0032, 0.7512, 0.3638], ["In", 0.2483, 0.4988, 0.3645], ["Ga", 0.5054, 0.2533, 0.3612], ["In", 0.7489, 0.0003, 0.3687], ["Ga", 0.5013, 0.7513, 0.3663], ["In", 0.7518, 0.5029, 0.365], ["P", 0.1144, 0.125, 0.3183], ["P", 0.3856, 0.375, 0.3183], ["P", 0.1144, 0.625, 0.3183], ["P", 0.3856, 0.875, 0.3183], ["P", 0.6144, 0.125, 0.3183], ["P", 0.8856, 0.375, 0.3183], ["P", 0.6144, 0.625, 0.3183], ["P", 0.8856, 0.875, 0.3183], ["Ga", 0.0, 0.0, 0.2728], ["In", 0.25, 0.25, 0.2728], ["Ga", 0.0, 0.5, 0.2728], ["In", 0.25, 0.75, 0.2728], ["Ga", 0.5, 0.0, 0.2728], ["In", 0.75, 0.25, 0.2728], ["Ga", 0.5, 0.5, 0.2728], ["In", 0.75, 0.75, 0.2728], ["P", 0.1144, 0.375, 0.2274], ["P", 0.3856, 0.125, 0.2274], ["P", 0.1144, 0.875, 0.2274], ["P", 0.3856, 0.625, 0.2274], ["P", 0.6144, 0.375, 0.2274], ["P", 0.8856, 0.125, 0.2274], ["P", 0.6144, 0.875, 0.2274], ["P", 0.8856, 0.625, 0.2274], ["Ga", 0.0, 0.25, 0.1819], ["In", 0.25, 0.0, 0.1819], ["Ga", 0.0, 0.75, 0.1819], ["In", 0.25, 0.5, 0.1819], ["Ga", 0.5, 0.25, 0.1819], ["In", 0.75, 0.0, 0.1819], ["Ga", 0.5, 0.75, 0.1819], ["In", 0.75, 0.5, 0.1819], ["P", 0.1144, 0.125, 0.1364], ["P", 0.3856, 0.375, 0.1364], ["P", 0.1144, 0.625, 0.1364], ["P", 0.3856, 0.875, 0.1364], ["P", 0.6144, 0.125, 0.1364], ["P", 0.8856, 0.375, 0.1364], ["P", 0.6144, 0.625, 0.1364], ["P", 0.8856, 0.875, 0.1364], ["Ga", 0.9944, 0.005, 0.0918], ["In", 0.2465, 0.2566, 0.0902], ["Ga", 0.9912, 0.5039, 0.0907], ["In", 0.2486, 0.7513, 0.0928], ["Ga", 0.5004, 0.0047, 0.0898], ["In", 0.7452, 0.2552, 0.0869], ["Ga", 0.502, 0.495, 0.0895], ["In", 0.7403, 0.7569, 0.0901], ["P", 0.1026, 0.3759, 0.0436], ["P", 0.3893, 0.1364, 0.0452], ["P", 0.1066, 0.8728, 0.0494], ["P", 0.3778, 0.6207, 0.0457], ["P", 0.6169, 0.3883, 0.0377], ["P", 0.8824, 0.1225, 0.0426], ["P", 0.605, 0.8802, 0.0405], ["P", 0.871, 0.6258, 0.0455], ["Ga", 0.0104, 0.2329, 0.9962], ["In", 0.239, 0.0091, 0.0116], ["Ga", 0.9841, 0.7579, 0.0041], ["In", 0.2053, 0.5394, 0.0053], ["Ga", 0.5037, 0.2531, 0.9946], ["In", 0.7689, 0.9775, 0.9955], ["Ga", 0.483, 0.7452, 0.9994], ["In", 0.7329, 0.5428, 0.9866], ["O", 0.4299, 0.56, 0.8929], ["O", 0.2789, 0.4731, 0.8122], ["O", 0.6352, 0.0019, 0.5585], ["O", 0.3457, 0.7725, 0.7341], ["O", 0.1359, 0.1182, 0.4828], ["O", 0.4269, 0.3345, 0.9479], ["O", 0.7807, 0.0222, 0.9315], ["O", 0.8649, 0.5906, 0.9404], ["O", 0.5794, 0.886, 0.9232], ["O", 0.4608, 0.9622, 0.661], ["O", 0.5907, 0.1391, 0.9688], ["Hf", 0.347, 0.3513, 0.6931], ["Hf", 0.3857, 0.0721, 0.8233], ["O", 0.6915, 0.5882, 0.7358], ["O", 0.1626, 0.2385, 0.7182], ["Hf", 0.3128, 0.0523, 0.6357], ["O", 0.6624, 0.8561, 0.6265], ["Hf", 0.9316, 0.2387, 0.7915], ["O", 0.4855, 0.627, 0.7886], ["Hf", 0.5988, 0.0364, 0.6184], ["O", 0.7826, 0.9291, 0.852], ["O", 0.0003, 0.8796, 0.8351], ["O", 0.9187, 0.3887, 0.482], ["Hf", 0.1262, 0.9713, 0.8035], ["O", 0.5801, 0.6867, 0.6762], ["Hf", 0.1699, 0.0875, 0.9164], ["O", 0.896, 0.8553, 0.9689], ["Ga", 0.0921, 0.5723, 0.555], ["Hf", 0.7682, 0.0315, 0.5233], ["O", 0.2026, 0.6546, 0.8937], ["O", 0.6934, 0.186, 0.7071], ["O", 0.6625, 0.6728, 0.5487], ["Hf", 0.4299, 0.8036, 0.7955], ["Ga", 0.4174, 0.1776, 0.5462], ["O", 0.38, 0.7593, 0.9521], ["O", 0.2334, 0.9507, 0.5842], ["O", 0.7692, 0.7182, 0.7881], ["O", 0.3567, 0.2511, 0.8338], ["O", 0.5428, 0.3283, 0.8758], ["O", 0.3061, 0.7523, 0.5224], ["Hf", 0.5253, 0.7285, 0.907], ["Ga", 0.108, 0.1058, 0.6913], ["O", 0.2094, 0.2521, 0.9014], ["O", 0.1569, 0.6641, 0.7224], ["O", 0.7407, 0.4324, 0.5345], ["O", 0.202, 0.4361, 0.7362], ["O", 0.5578, 0.8352, 0.7389], ["O", 0.6679, 0.1316, 0.8616], ["O", 0.7793, 0.9346, 0.7613], ["O", 0.8211, 0.1976, 0.5218], ["O", 0.5281, 0.1231, 0.7848], ["Hf", 0.441, 0.795, 0.6796], ["O", 0.1406, 0.1225, 0.6324], ["Hf", 0.1374, 0.0723, 0.5461], ["Hf", 0.6966, 0.3079, 0.8432], ["O", 0.7675, 0.6106, 0.6386], ["O", 0.8675, 0.9074, 0.5735], ["O", 0.7461, 0.2009, 0.7903], ["Ga", 0.7705, 0.5821, 0.8909], ["O", 0.6576, 0.0974, 0.4757], ["O", 0.2571, 0.7678, 0.6567], ["Ga", 0.9193, 0.9678, 0.7321], ["O", 0.3963, 0.0981, 0.4961], ["Hf", 0.6803, 0.0258, 0.8085], ["Hf", 0.289, 0.5897, 0.7577], ["Hf", 0.5804, 0.2593, 0.7479], ["O", 0.2212, 0.4062, 0.6477], ["O", 0.2741, 0.6983, 0.8087], ["Hf", 0.6509, 0.573, 0.8002], ["Hf", 0.6374, 0.3594, 0.5831], ["Ga", 0.9618, 0.8171, 0.5383], ["O", 0.592, 0.6622, 0.9668], ["O", 0.9229, 0.5376, 0.5718], ["O", 0.5764, 0.5, 0.6162], ["O", 0.0079, 0.0753, 0.8959], ["O", 0.8855, 0.7107, 0.8741], ["Hf", 0.2012, 0.5851, 0.6627], ["Hf", 0.0278, 0.3219, 0.8864], ["Hf", 0.6086, 0.6911, 0.6068], ["Hf", 0.604, 0.053, 0.9147], ["O", 0.1082, 0.5787, 0.4929], ["O", 0.222, 0.1217, 0.7953], ["Ga", 0.5222, 0.4442, 0.9163], ["Hf", 0.268, 0.7712, 0.5817], ["O", 0.994, 0.3111, 0.6522], ["Hf", 0.2397, 0.3023, 0.7882], ["Ga", 0.8213, 0.8991, 0.6312], ["O", 0.9407, 0.3431, 0.743], ["Ga", 0.859, 0.8028, 0.8252], ["O", 0.052, 0.9379, 0.5149], ["O", 0.6421, 0.666, 0.8635], ["O", 0.0796, 0.7377, 0.5653], ["O", 0.0397, 0.489, 0.8852], ["Hf", 0.145, 0.289, 0.6082], ["O", 0.8731, 0.7037, 0.5077], ["Hf", 0.9189, 0.3381, 0.5446], ["Hf", 0.7144, 0.7739, 0.7275], ["O", 0.6408, 0.2171, 0.6225], ["Hf", 0.915, 0.9275, 0.9019], ["O", 0.8523, 0.9325, 0.4787], ["O", 0.5319, 0.9348, 0.8233], ["O", 0.2152, 0.5995, 0.5974], ["O", 0.7574, 0.482, 0.8435], ["Hf", 0.8903, 0.484, 0.6362], ["O", 0.3581, 0.5491, 0.6943], ["O", 0.8746, 0.2832, 0.8543], ["O", 0.1254, 0.1262, 0.9797], ["O", 0.2229, 0.9758, 0.866], ["O", 0.5172, 0.2988, 0.547], ["O", 0.0301, 0.528, 0.6713], ["O", 0.9759, 0.3012, 0.946], ["O", 0.8482, 0.8497, 0.6878], ["O", 0.3906, 0.2815, 0.7495], ["Hf", 0.8091, 0.2139, 0.6616], ["Ga", 0.388, 0.2583, 0.892], ["Hf", 0.2583, 0.8257, 0.9069], ["O", 0.6198, 0.3921, 0.789], ["O", 0.6759, 0.471, 0.9275], ["O", 0.7821, 0.0561, 0.6332], ["O", 0.9453, 0.0918, 0.6945], ["O", 0.3572, 0.3767, 0.4761], ["O", 0.53, 0.3772, 0.698], ["O", 0.3077, 0.929, 0.7916], ["O", 0.0864, 0.6495, 0.9754], ["O", 0.0208, 0.1915, 0.5649], ["Ga", 0.7928, 0.5873, 0.538], ["O", 0.0809, 0.2971, 0.8205], ["Ga", 0.3037, 0.588, 0.854], ["O", 0.3983, 0.7884, 0.8663], ["O", 0.0725, 0.8304, 0.9154], ["Ga", 0.1914, 0.8275, 0.7127], ["O", 0.7731, 0.4005, 0.6757], ["O", 0.4433, 0.0781, 0.5915], ["Hf", 0.636, 0.5092, 0.6808], ["O", 0.2581, 0.2029, 0.5634], ["O", 0.0682, 0.8919, 0.746], ["O", 0.4319, 0.098, 0.8896], ["O", 0.4398, 0.7488, 0.6096], ["Ga", 0.0609, 0.3722, 0.7058], ["O", 0.2677, 0.9652, 0.9484], ["O", 0.3531, 0.2125, 0.6555], ["O", 0.2203, 0.9828, 0.6905], ["O", 0.825, 0.3336, 0.6013], ["O", 0.0873, 0.4037, 0.5626], ["Hf", 0.0247, 0.647, 0.9119], ["O", 0.9838, 0.0756, 0.7818]]}, "definitions": "The barrier for holes is the channel's valence edge less the insulator's, and that for electrons is the insulator's conduction edge less the channel's. By our own rule, the glass's valence edge passes over one filled level for every 20 anions, which in oxides usually puts it 0.2 to 0.7 eV under the highest, and with nitrogen can put it further. Its conduction edge passes over up to as many empty levels that are spread over fewer than ten atoms.", "run_times": ["r²SCAN and HSE06 on the channel's crystal in our DFT code (8 atoms): 85 s on 16 vCPUs (Intel Xeon).", "melt, quench and vibrations of the glass with PET-MAD, 6 runs (114 atoms): 1,248 to 3,515 s each on 4 vCPUs (AMD EPYC, Intel Xeon).", "r²SCAN relaxation of the glass in our DFT code, 6 runs (114 atoms): 141 to 385 s each on 16 vCPUs (AMD EPYC).", "levels of the glass in our DFT code, once with HSE06 and twice with dielectric-dependent PBE0, 6 runs (114 atoms): 635 to 1,113 s each on 16 vCPUs (AMD EPYC, Intel Xeon).", "melt and quench of the insulator on the channel with PET-MAD, 10 runs (234 atoms): 685 to 1,443 s each on 16 vCPUs (AMD EPYC, Intel Xeon).", "r²SCAN relaxation of the stack in our DFT code, 10 runs (234 atoms): 207 to 886 s each on 16 vCPUs (AMD EPYC, Intel Xeon)."]}